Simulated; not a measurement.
{"material": "amorphous Al₀.₈Hf₀.₂O₁.₆ on monolayer WS₂", "family": "amorphous insulators on monolayer channels", "design": {"channel": "WS2", "host": "Al", "guest": "Hf", "share": 0.2, "nitrogen": 0}, "what": "one periodic stack of amorphous Al₀.₈Hf₀.₂O₁.₆ and monolayer WS₂, with two interfaces", "formula": "Al40Hf10W12H8O84S24", "method": "A stack is periodic, with one perfect trigonal prismatic sheet of 12 formula units between the two faces of a film of the insulator. The film was melted and quenched alone by the learned potential PET-MAD, with every mass set to 25 u, and four hydrogens on each face, which extra anions balance (two H₂O in an oxide). Restraints kept it within 21 Å, the anions apart, and each hydrogen on an anion near its face. That potential, with D3's dispersion, laid the sheet on the film and set the stack's height. Then r²SCAN+rVV10 relaxed its atoms for up to about eight steps at Γ, and r²SCAN at one other k-point lined up the sheet and the film's middle by the potentials at their atoms. The insulator's edges are medians over 6 cells of the glass alone, which PET-MAD quenched and r²SCAN relaxed. They are from PBE0 with 1/ε∞ of exact exchange, in one snapshot of PET-MAD's zero-point and 300 K vibrations. The sheet is cut from the 2H crystal, as r²SCAN+rVV10 relaxes that. Its edges are the free sheet's in HSE06, each moved as spin–orbit coupling moves r²SCAN's. The code is our DFT code, but for the crystal, the spin–orbit shifts and the glass's ε∞, which are VASP's.", "check_against_measurements": {"summary": "This method failed its check, against 20 barriers for holes by photoemission on MoS₂ and WS₂ of one or more layers. A change of insulator was 1.31 eV off (root mean square), where 0.5 was allowed and predicting no change gives 1.28. The values were 1.0 eV off, and the worst, one each of TiO₂ and ZnO, 2.5 eV. Three changes of channel on silica were 0.95 eV off, against 0.57. Six conduction edges by internal photoemission were from 0.4 eV too low to 1.4 eV too high. These figures are from before hydrogen was tethered to the anions in the melt. The channel's gap, which the barrier for electrons subtracts, is unchecked, as are the density, the permittivity and the bonds.", "properties": {}}, "caveats": ["The barriers rest on the dipoles of the film's faces, which the potential and the assumed amount of hydrogen set, and the standard errors leave that out. The potential feels no long-range field, and nothing keeps a film unpolarised. So a stack's barriers are for the film's middle, between faces whose own can differ by 2 eV. An insulator that is grown on a sheet may meet it quite differently, and its screening of the sheet's gap isn't included.", "A stack has a gap if r²SCAN gives it over 0.3 eV at its one k-point. The others are averaged in, and the mean is unsound if they are the majority.", "By our own rule, a cell is partly crystallised if its cations' strongest Bragg peak is over half a perfect crystal's. Glassy ones have 0.15 to 0.4 of it, and some lie between.", "The hybrid's gaps of these glasses can miss those of real films by about 2 eV either way. Silica's is 9.9 eV against a measured 8.9 (Afanas'ev and Stesmans, 2000).", "The quick quench leaves defects in some films, such as molecules of water, or silicon with under four anions."], "against_photoemission": "This very pair wasn't compared. In the check's Al₂O₃ on monolayer WS₂, the barrier for holes is 0.32 eV above one group's measured value. This design may miss by another amount.", "this_stack": {"electron_barrier_ev": 1.801, "hole_barrier_ev": 3.187, "r2scan_gap_at_one_k_point_ev": 2.497}, "mean_of_all_stacks": {"electron_barrier_ev": 1.955, "hole_barrier_ev": 3.032, "percent_with_a_gap": 100.0}, "partly_crystallised": false, "strongest_bragg_peak_of_the_cations": 0.251, "closest_pair_across_without_hydrogen": {"atoms": "S–O", "angstrom": 3.09}, "hydrogens_on_no_anion": 0, "oxygens_with_two_or_more_hydrogens": 0, "quench_ps": 14.1, "structure_from_learned_potential": {"lattice_angstrom": [[10.97, 0.0, 0.0], [-5.485, 9.5, 0.0], [0.0, 0.0, 26.861]], "sites_fractional": [["W", 0.1598, 0.6595, 0.0516], ["S", 0.828, 0.3275, 0.9937], ["S", 0.8279, 0.3274, 0.1103], ["W", 0.3269, 0.9944, 0.0512], ["S", 0.9938, 0.6603, 0.9938], ["S", 0.9947, 0.6605, 0.1101], ["W", 0.161, 0.16, 0.0521], ["S", 0.8276, 0.8273, 0.9938], ["S", 0.8272, 0.8275, 0.1103], ["W", 0.327, 0.4934, 0.052], ["S", 0.9945, 0.1612, 0.994], ["S", 0.9944, 0.1607, 0.1095], ["W", 0.4953, 0.828, 0.0513], ["S", 0.1604, 0.4933, 0.994], ["S", 0.1609, 0.4945, 0.1102], ["W", 0.4938, 0.327, 0.052], ["S", 0.1593, 0.9935, 0.9939], ["S", 0.1613, 0.9935, 0.1101], ["W", 0.6612, 0.6607, 0.052], ["S", 0.3272, 0.3266, 0.9941], ["S", 0.3272, 0.3275, 0.1102], ["W", 0.827, 0.9935, 0.0519], ["S", 0.4943, 0.6601, 0.9939], ["S", 0.4939, 0.6613, 0.1098], ["W", 0.6612, 0.1608, 0.0519], ["S", 0.327, 0.8266, 0.9933], ["S", 0.3277, 0.8279, 0.1081], ["W", 0.8273, 0.4936, 0.052], ["S", 0.4946, 0.161, 0.9936], ["S", 0.4932, 0.1596, 0.1098], ["W", 0.9936, 0.827, 0.0521], ["S", 0.6605, 0.4936, 0.9939], ["S", 0.6606, 0.4939, 0.1101], ["W", 0.9941, 0.3277, 0.052], ["S", 0.6616, 0.9949, 0.9935], ["S", 0.6605, 0.9941, 0.11], ["O", 0.1844, 0.7679, 0.6364], ["Al", 0.592, 0.9326, 0.4402], ["O", 0.6318, 0.8138, 0.4736], ["O", 0.9583, 0.553, 0.4143], ["O", 0.3941, 0.5762, 0.3089], ["Al", 0.6229, 0.0511, 0.3295], ["Al", 0.3643, 0.7325, 0.7757], ["O", 0.6205, 0.5627, 0.7288], ["O", 0.1985, 0.84, 0.4091], ["O", 0.0854, 0.9448, 0.5732], ["O", 0.3826, 0.2815, 0.3278], ["Al", 0.6537, 0.5239, 0.6684], ["O", 0.0752, 0.1747, 0.3141], ["O", 0.9131, 0.0397, 0.498], ["O", 0.7443, 0.1873, 0.8149], ["Al", 0.5869, 0.2095, 0.4297], ["O", 0.8806, 0.8827, 0.6738], ["O", 0.6134, 0.0489, 0.5773], ["Al", 0.34, 0.1898, 0.6485], ["O", 0.9349, 0.2137, 0.2228], ["O", 0.1674, 0.163, 0.6385], ["O", 0.0303, 0.4628, 0.578], ["O", 0.9033, 0.8016, 0.4716], ["Al", 0.8152, 0.371, 0.5693], ["O", 0.3058, 0.8013, 0.2204], ["O", 0.6339, 0.1031, 0.4667], ["O", 0.0384, 0.0522, 0.3945], ["O", 0.2969, 0.7287, 0.5622], ["Al", 0.9304, 0.1059, 0.2697], ["O", 0.8054, 0.1165, 0.3177], ["O", 0.8225, 0.3329, 0.7359], ["Al", 0.8202, 0.1484, 0.4764], ["Al", 0.3802, 0.991, 0.7321], ["Al", 0.7635, 0.7992, 0.5099], ["Hf", 0.002, 0.0815, 0.6906], ["O", 0.5266, 0.8869, 0.375], ["O", 0.615, 0.6464, 0.6359], ["Al", 0.5075, 0.4205, 0.7673], ["Hf", 0.2312, 0.8922, 0.5743], ["O", 0.3329, 0.1097, 0.7057], ["O", 0.4972, 0.5948, 0.3995], ["O", 0.5091, 0.54, 0.8124], ["O", 0.5477, 0.2914, 0.7715], ["Al", 0.6386, 0.6922, 0.7767], ["Al", 0.0327, 0.3751, 0.5182], ["O", 0.277, 0.7931, 0.3264], ["Hf", 0.9178, 0.2404, 0.7788], ["O", 0.8113, 0.7959, 0.7906], ["O", 0.4876, 0.0518, 0.289], ["O", 0.6421, 0.6038, 0.5046], ["Al", 0.3134, 0.418, 0.5286], ["O", 0.3059, 0.8038, 0.7254], ["O", 0.9891, 0.7765, 0.32], ["Al", 0.2701, 0.1451, 0.7675], ["O", 0.9117, 0.1122, 0.6212], ["O", 0.3166, 0.0172, 0.7885], ["Al", 0.0628, 0.4749, 0.4166], ["O", 0.0774, 0.309, 0.825], ["Al", 0.0039, 0.9835, 0.4542], ["O", 0.8306, 0.0599, 0.7384], ["O", 0.1322, 0.2885, 0.5324], ["O", 0.5511, 0.7912, 0.7585], ["Al", 0.3877, 0.8681, 0.2747], ["O", 0.7999, 0.2825, 0.6307], ["O", 0.5646, 0.0566, 0.733], ["O", 0.2748, 0.5455, 0.7753], ["O", 0.0609, 0.5364, 0.681], ["Al", 0.2616, 0.903, 0.8399], ["O", 0.0726, 0.8453, 0.8323], ["Al", 0.6377, 0.4344, 0.5089], ["O", 0.8783, 0.9333, 0.2587], ["O", 0.3222, 0.3359, 0.749], ["Hf", 0.2956, 0.4595, 0.3641], ["Al", 0.3257, 0.7834, 0.3907], ["Al", 0.6577, 0.2241, 0.7684], ["O", 0.3805, 0.0871, 0.6089], ["Hf", 0.0171, 0.0771, 0.5679], ["O", 0.8005, 0.8676, 0.5708], ["Al", 0.2029, 0.1557, 0.3501], ["Al", 0.9827, 0.8502, 0.7737], ["Al", 0.5267, 0.6284, 0.4634], ["O", 0.3271, 0.7925, 0.8289], ["O", 0.2983, 0.0117, 0.8914], ["O", 0.0836, 0.0381, 0.7538], ["Al", 0.6499, 0.9533, 0.7241], ["O", 0.6255, 0.3108, 0.5567], ["Al", 0.3215, 0.2192, 0.4556], ["O", 0.3791, 0.0157, 0.5219], ["Al", 0.861, 0.813, 0.3036], ["O", 0.8389, 0.5189, 0.5272], ["O", 0.1769, 0.0524, 0.4761], ["Al", 0.433, 0.518, 0.6359], ["O", 0.8526, 0.2561, 0.5306], ["O", 0.6453, 0.3759, 0.4504], ["Al", 0.7418, 0.0991, 0.6205], ["O", 0.662, 0.9335, 0.6586], ["O", 0.2937, 0.2275, 0.8315], ["O", 0.2509, 0.0269, 0.3369], ["O", 0.7942, 0.5079, 0.6552], ["O", 0.0764, 0.3779, 0.3643], ["O", 0.157, 0.7939, 0.503], ["O", 0.5607, 0.8691, 0.2839], ["O", 0.0262, 0.7555, 0.7344], ["Hf", 0.9671, 0.6492, 0.4748], ["Hf", 0.9458, 0.1667, 0.3752], ["Al", 0.2858, 0.6872, 0.4981], ["O", 0.5923, 0.1763, 0.365], ["O", 0.2637, 0.2872, 0.4075], ["Al", 0.1498, 0.8448, 0.3448], ["Hf", 0.2828, 0.4148, 0.8328], ["Al", 0.7403, 0.8315, 0.6331], ["O", 0.9727, 0.2955, 0.4478], ["O", 0.6835, 0.658, 0.2909], ["O", 0.3959, 0.8315, 0.456], ["O", 0.3155, 0.5402, 0.674], ["Al", 0.2329, 0.4276, 0.7244], ["O", 0.4104, 0.344, 0.5043], ["Hf", 0.1979, 0.5854, 0.6167], ["Al", 0.4359, 0.1548, 0.3285], ["Al", 0.1268, 0.7172, 0.6988], ["O", 0.4009, 0.1233, 0.433], ["Al", 0.5166, 0.1261, 0.5621], ["O", 0.3613, 0.5694, 0.4912], ["O", 0.7787, 0.0451, 0.4193], ["O", 0.11, 0.5401, 0.4849], ["O", 0.3101, 0.4899, 0.8983], ["O", 0.4694, 0.3801, 0.6504], ["O", 0.7769, 0.8433, 0.3549], ["Hf", 0.5803, 0.7272, 0.3388], ["O", 0.2507, 0.5998, 0.4001], ["Al", 0.2796, 0.9543, 0.4644], ["Al", 0.8737, 0.4162, 0.6776], ["O", 0.0623, 0.289, 0.7173], ["O", 0.3313, 0.5004, 0.5854], ["H", 0.9636, 0.202, 0.1903], ["H", 0.6191, 0.8827, 0.2549], ["H", 0.6411, 0.5886, 0.2652], ["H", 0.3361, 0.8444, 0.1884], ["H", 0.3033, 0.1728, 0.8587], ["H", 0.0199, 0.8352, 0.8621], ["H", 0.3878, 0.5587, 0.9178], ["H", 0.3761, 0.0352, 0.9134]]}, "structure_after_r2scan": {"lattice_angstrom": [[10.97, 0.0, 0.0], [-5.485, 9.5, 0.0], [0.0, 0.0, 26.861]], "sites_fractional": [["W", 0.1507, 0.6806, 0.0498], ["S", 0.8182, 0.3482, 0.9915], ["S", 0.8182, 0.348, 0.1085], ["W", 0.3177, 0.0154, 0.0494], ["S", 0.9844, 0.6813, 0.9915], ["S", 0.9848, 0.6814, 0.1084], ["W", 0.1517, 0.1811, 0.05], ["S", 0.8181, 0.8479, 0.9915], ["S", 0.8182, 0.8482, 0.1085], ["W", 0.3174, 0.5143, 0.05], ["S", 0.985, 0.1815, 0.9915], ["S", 0.985, 0.1812, 0.1078], ["W", 0.4856, 0.8486, 0.0498], ["S", 0.1508, 0.5144, 0.9916], ["S", 0.1513, 0.5148, 0.1086], ["W", 0.485, 0.3483, 0.0502], ["S", 0.1504, 0.0147, 0.9914], ["S", 0.1517, 0.0146, 0.1084], ["W", 0.6518, 0.6814, 0.0501], ["S", 0.3183, 0.3474, 0.9919], ["S", 0.3179, 0.3481, 0.1086], ["W", 0.8178, 0.0144, 0.0499], ["S", 0.4851, 0.6815, 0.9919], ["S", 0.4846, 0.6816, 0.1084], ["W", 0.6519, 0.1814, 0.05], ["S", 0.318, 0.8474, 0.9914], ["S", 0.3181, 0.8491, 0.1069], ["W", 0.818, 0.5146, 0.0501], ["S", 0.4858, 0.1825, 0.9916], ["S", 0.4845, 0.1809, 0.1083], ["W", 0.9848, 0.8482, 0.05], ["S", 0.6514, 0.5147, 0.9916], ["S", 0.6517, 0.5149, 0.1086], ["W", 0.9849, 0.3485, 0.05], ["S", 0.6519, 0.0152, 0.9913], ["S", 0.6516, 0.0147, 0.1085], ["O", 0.1845, 0.7614, 0.6366], ["Al", 0.594, 0.9264, 0.4408], ["O", 0.6336, 0.8068, 0.474], ["O", 0.9634, 0.5454, 0.414], ["O", 0.4016, 0.5706, 0.3089], ["Al", 0.6243, 0.046, 0.3299], ["Al", 0.366, 0.7263, 0.7758], ["O", 0.6215, 0.557, 0.7291], ["O", 0.1998, 0.8318, 0.4097], ["O", 0.0869, 0.9389, 0.5736], ["O", 0.382, 0.2773, 0.3295], ["Al", 0.6553, 0.5185, 0.6686], ["O", 0.0763, 0.166, 0.3152], ["O", 0.9145, 0.0321, 0.4984], ["O", 0.7454, 0.1817, 0.8153], ["Al", 0.5888, 0.2036, 0.4305], ["O", 0.8827, 0.8774, 0.6738], ["O", 0.6148, 0.0431, 0.5781], ["Al", 0.3416, 0.1842, 0.649], ["O", 0.9351, 0.2123, 0.2259], ["O", 0.1691, 0.1572, 0.6393], ["O", 0.0329, 0.4571, 0.5778], ["O", 0.9057, 0.7942, 0.4722], ["Al", 0.8192, 0.3648, 0.5696], ["O", 0.3173, 0.7955, 0.2198], ["O", 0.6362, 0.0971, 0.4674], ["O", 0.0399, 0.045, 0.3957], ["O", 0.2994, 0.7219, 0.563], ["Al", 0.9314, 0.101, 0.271], ["O", 0.8071, 0.1115, 0.3189], ["O", 0.824, 0.3263, 0.7361], ["Al", 0.8223, 0.1421, 0.4768], ["Al", 0.3814, 0.9853, 0.7324], ["Al", 0.7665, 0.7937, 0.5103], ["Hf", 0.0035, 0.0754, 0.6912], ["O", 0.5288, 0.8817, 0.3759], ["O", 0.6159, 0.6404, 0.6363], ["Al", 0.5089, 0.415, 0.7678], ["Hf", 0.2326, 0.8864, 0.5748], ["O", 0.3353, 0.1054, 0.7063], ["O", 0.5017, 0.5884, 0.4], ["O", 0.5109, 0.5347, 0.8127], ["O", 0.5504, 0.2869, 0.7724], ["Al", 0.6403, 0.6861, 0.7771], ["Al", 0.0352, 0.3689, 0.5179], ["O", 0.2813, 0.7888, 0.3268], ["Hf", 0.9181, 0.2324, 0.7794], ["O", 0.8131, 0.7887, 0.791], ["O", 0.488, 0.0479, 0.2897], ["O", 0.6448, 0.5976, 0.5057], ["Al", 0.3156, 0.411, 0.5292], ["O", 0.3081, 0.7982, 0.7255], ["O", 0.9945, 0.7739, 0.3189], ["Al", 0.2716, 0.1397, 0.7683], ["O", 0.9134, 0.1066, 0.6218], ["O", 0.3168, 0.0105, 0.7887], ["Al", 0.0704, 0.4694, 0.4163], ["O", 0.079, 0.3003, 0.8249], ["Al", 0.0067, 0.9765, 0.4554], ["O", 0.8311, 0.052, 0.739], ["O", 0.1342, 0.2819, 0.5326], ["O", 0.5524, 0.7849, 0.7589], ["Al", 0.3919, 0.8643, 0.2748], ["O", 0.8035, 0.2771, 0.631], ["O", 0.566, 0.0505, 0.7337], ["O", 0.2749, 0.5394, 0.7757], ["O", 0.0625, 0.5307, 0.6816], ["Al", 0.2633, 0.8972, 0.8401], ["O", 0.0744, 0.8397, 0.8333], ["Al", 0.6421, 0.4292, 0.5096], ["O", 0.8786, 0.9289, 0.2592], ["O", 0.3231, 0.3304, 0.7499], ["Hf", 0.3036, 0.451, 0.3636], ["Al", 0.3286, 0.7763, 0.391], ["Al", 0.6595, 0.2187, 0.7686], ["O", 0.382, 0.0819, 0.6092], ["Hf", 0.0181, 0.0704, 0.5685], ["O", 0.8024, 0.8616, 0.5713], ["Al", 0.2025, 0.1474, 0.3522], ["Al", 0.9851, 0.8451, 0.7748], ["Al", 0.5297, 0.6213, 0.464], ["O", 0.3309, 0.7884, 0.829], ["O", 0.3034, 0.0084, 0.8911], ["O", 0.0848, 0.0325, 0.7546], ["Al", 0.6509, 0.947, 0.7245], ["O", 0.6292, 0.3049, 0.5571], ["Al", 0.3228, 0.211, 0.4572], ["O", 0.3814, 0.0094, 0.5226], ["Al", 0.8638, 0.8076, 0.3034], ["O", 0.8438, 0.5126, 0.527], ["O", 0.1791, 0.0442, 0.4772], ["Al", 0.4338, 0.5119, 0.6364], ["O", 0.8556, 0.2496, 0.5309], ["O", 0.6478, 0.3702, 0.4511], ["Al", 0.7437, 0.0932, 0.621], ["O", 0.6641, 0.9277, 0.6591], ["O", 0.2967, 0.2224, 0.8322], ["O", 0.2546, 0.0222, 0.3388], ["O", 0.7959, 0.5019, 0.6558], ["O", 0.0838, 0.371, 0.3648], ["O", 0.1587, 0.7865, 0.504], ["O", 0.5651, 0.8678, 0.2852], ["O", 0.0306, 0.7527, 0.7351], ["Hf", 0.9712, 0.6421, 0.4741], ["Hf", 0.9485, 0.1609, 0.3762], ["Al", 0.2897, 0.6812, 0.4989], ["O", 0.594, 0.1708, 0.3659], ["O", 0.2649, 0.2794, 0.4095], ["Al", 0.1533, 0.8393, 0.3453], ["Hf", 0.2837, 0.4095, 0.8329], ["Al", 0.7416, 0.8253, 0.6335], ["O", 0.9755, 0.2895, 0.4481], ["O", 0.6872, 0.6541, 0.2907], ["O", 0.3973, 0.8263, 0.4568], ["O", 0.317, 0.534, 0.6749], ["Al", 0.2329, 0.4212, 0.725], ["O", 0.4126, 0.3364, 0.5057], ["Hf", 0.1992, 0.5792, 0.6172], ["Al", 0.4382, 0.1514, 0.3296], ["Al", 0.1285, 0.7115, 0.6991], ["O", 0.403, 0.1163, 0.434], ["Al", 0.5182, 0.1201, 0.5628], ["O", 0.3652, 0.5636, 0.4922], ["O", 0.7808, 0.0388, 0.42], ["O", 0.1142, 0.5345, 0.4848], ["O", 0.3086, 0.5004, 0.8952], ["O", 0.4708, 0.3741, 0.6507], ["O", 0.7805, 0.8353, 0.3556], ["Hf", 0.5846, 0.7233, 0.3394], ["O", 0.257, 0.5938, 0.4001], ["Al", 0.2825, 0.9461, 0.4652], ["Al", 0.8757, 0.4104, 0.6781], ["O", 0.0626, 0.2826, 0.7175], ["O", 0.3311, 0.4928, 0.586], ["H", 0.9825, 0.2247, 0.1949], ["H", 0.6243, 0.8812, 0.2564], ["H", 0.6433, 0.5864, 0.2645], ["H", 0.329, 0.8434, 0.1888], ["H", 0.3063, 0.1667, 0.8591], ["H", 0.0212, 0.8264, 0.8633], ["H", 0.3763, 0.5819, 0.9134], ["H", 0.3869, 0.0365, 0.9104]]}, "definitions": "The barrier for holes is the channel's valence edge less the insulator's, and that for electrons is the insulator's conduction edge less the channel's. By our own rule, the glass's valence edge passes over one filled level for every 20 anions, which in oxides usually puts it 0.2 to 0.7 eV under the highest, and with nitrogen can put it further. Its conduction edge passes over up to as many empty levels that are spread over fewer than ten atoms.", "run_times": ["r²SCAN and HSE06 on the channel in our DFT code, 2 runs (3 to 12 atoms): 22 to 28 s each on 16 vCPUs (AMD EPYC, Intel Xeon).", "melt, quench and vibrations of the glass with PET-MAD, 6 runs (117 atoms): 940 to 1,363 s each on 4 vCPUs (Intel Xeon).", "r²SCAN relaxation of the glass in our DFT code, 6 runs (117 atoms): 84 to 136 s each on 16 vCPUs (AMD EPYC).", "levels of the glass in our DFT code, once with HSE06 and twice with dielectric-dependent PBE0, 6 runs (117 atoms): 218 to 411 s each on 16 vCPUs (AMD EPYC).", "melt and quench of the film with PET-MAD, 16 runs (142 atoms): 1,001 to 2,588 s each on 4 vCPUs (AMD EPYC, Intel Xeon).", "relaxation of the sheet on the film with PET-MAD and D3, 16 runs (178 atoms): 310 to 1,304 s each on 4 vCPUs (AMD EPYC, Intel Xeon).", "r²SCAN+rVV10 relaxation of the stack in our DFT code, 16 runs (178 atoms): 63 to 173 s each on 16 vCPUs (AMD EPYC, Intel Xeon)."]}